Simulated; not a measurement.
{"formula": "NbVO5", "space_group": "Pnma", "property": "core-level shift in X-ray photoemission", "of": {"line": "V 2p", "reference": "vanadium, in space group 229"}, "method": {"name": "r²SCAN without spin–orbit coupling, with a core electron taken out of one atom in a supercell of 56 atoms, and the valence electrons relaxed (ΔSCF). Our own script subtracts the reference crystal's result", "program": "VASP 6.6.1, with our DFT code and pydefect 0.10.1 for a charged supercell's images", "known_error": "In our tests on 16 lines of oxides with a gap, 11 shifts were 0.4 to 1.5 eV above the measured ones, by 1.1 on average, and the others, which were Ti's and those of the narrow-gap Bi₂O₂Se, were up to 0.8 below them."}, "notes": ["The hole leaves the supercell charged. The screening part includes a correction of +0.42 eV for its periodic images, with the electrons' permittivity of 4.7 to 4.9 that our DFT code gives in r²SCAN.", "Counted from the valence band's top, as the known error's measurements of such crystals are too, a shift tells as much of that top as of the atom's charge. Counted from the Fermi level, as most spectra are, the line would lie higher by up to that top's real distance from the conduction band. The top is r²SCAN's, whose error differs between kinds of state, so a small shift between two crystals with unlike tops may be the functional's.", "A positive shift is a higher binding energy than the reference's. The initial-state part is from the level's depth in the ground state, and the screening part is positive where the hole is screened less well than in the reference. Satellites, vibrations and surfaces are left out.", "The level's depth is from the crystal's own cell, and the screening part from two runs of the supercell with the same settings, with the hole and without. There the hole's atom is a species of its own, and the others may have softer PAW files.", "The reference was calculated at its measured structure.", "The remaining notes are on the crystal's structure and ground state.", "In our tests on thirteen oxides of pentavalent V, the gap in r²SCAN was from 13% narrower than the measured one to 30% wider, and more often wider."], "values": {"binding_energy_from_the_valence_band_top_eV": 514.43, "binding_energy_shift_eV": 2.33, "initial_state_part_eV": 0.52, "screening_part_eV": 1.81, "counted_from": "the valence band's top", "reference_counted_from": "the Fermi level"}, "structure": {"cell": {"a": 11.901, "b": 5.557, "c": 6.983}, "sites": [["Nb", "4c", 0.0588, 0.25, 0.1564], ["V", "4c", 0.346, 0.25, 0.9704], ["O", "4a", 0, 0, 0], ["O", "4c", 0.2045, 0.25, 0.0285], ["O", "4c", 0.4235, 0.25, 0.1773], ["O", "8d", 0.1237, 0.5012, 0.3425]], "relaxed_in": "r²SCAN", "starting_structure": "a calculated one from the Materials Cloud three-dimensional crystals database, as copied in the data set Massive Atomic Diversity"}, "ground_state": {"method": "r²SCAN", "program": "our DFT code", "energy_above_hull_meV_per_atom": 0, "magnetic_order": "none"}, "run_times": {"this_property": ["Our DFT code, r²SCAN DFPT permittivity and Born charges with their ground state (28 atoms, 48 k-points, further k-points of its own for the field's response): 26 s on 16 vCPUs (AMD EPYC).", "pydefect, image-charge correction: 1 s on 4 vCPUs (AMD EPYC).", "Its runs, timed or not, include those on its reference."]}}